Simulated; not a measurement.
{"formula": "PbTi2O6", "space_group": "C2/m", "property": "point defect", "of": {"defect": "O vacancy", "site": ["O", "4i", 0.3484, 0, 0.8946]}, "method": {"name": "HSE06 supercell at one k-point, with the atoms held where r²SCAN left them after a search in PBEsol, and corrected for its size", "program": "VASP 6.6.1, with our DFT code for the band gap and the permittivities, and pydefect 0.10.1 for the correction", "known_error": "Seven anion vacancies' levels were 0.5 eV from measured ones on average."}, "notes": ["The remaining notes are on the crystal's structure and ground state.", "The gap in r²SCAN is typically 20 to 30% too narrow, by our tests."], "caution": "Some of these results are doubtful; see the notes after them.", "structure": {"cell": {"a": 9.827, "b": 3.657, "c": 6.711, "beta": 115.84}, "sites": [["Pb", "2a", 0, 0, 0], ["Ti", "4i", 0.177, 0, 0.6155], ["O", "4i", 0.0156, 0, 0.6932], ["O", "4i", 0.2899, 0, 0.4145], ["O", "4i", 0.3484, 0, 0.8946]], "relaxed_in": "r²SCAN", "starting_structure": "a calculated one, made by putting other elements into a structure from the Materials Project or the Crystallography Open Database and relaxing it with the learned potential PET-OMat"}, "values": {"host_band_gap_eV": 2.22, "stable_charges": null, "transition_levels": [{"charges": "+2/0", "above_valence_band_eV": null, "below_conduction_band_eV": null}]}, "ground_state": {"method": "r²SCAN", "program": "our DFT code", "energy_above_hull_meV_per_atom": 17, "magnetic_order": "none"}, "notes_on_the_results": {"notes": ["Charges from +2 to 0 were calculated, in a supercell of 72 atoms whose images lie 9.8 Å apart. There, at one mean-value k-point, away from Γ, VASP relaxed eight defect structures with PBEsol, and then, with r²SCAN, the best at each charge that the defect held. A relaxation stops, often at its first step in the second functional, once it is predicted to gain under 4 meV more in the first or 8 meV in the second, and that gain is counted. One that runs out of steps may have up to 50 meV left. The size correction (after Kumagai and Oba) uses a static permittivity of 19 to 50 by axis. Of three sites it is on the one that is lowest at a charge of +2, by 0.81 and 1.15 eV in PBEsol. Its other charges were started only there, and on another site its levels may differ.", "VASP then ran HSE06 on three of the defect's structures and on the perfect cell, with the atoms held. Those are the states that were stable in r²SCAN or might become so, and the hybrid hasn't tested any other charge. The valence-band top is the perfect cell's highest level, moved by r²SCAN's step from its k-point to the true top, and the gap of 2.2 eV is HSE06's by our DFT code. These values leave out spin–orbit coupling, which widens the ground state's gap by 0.02 eV.", "A carrier is widely spread in the hybrid. In so small a cell its exchange with itself and the size correction then make its level too deep, so that isn't settled.", "As the Fermi level rises through the gap, the defect's charge seems to go from +2 to 0. (+2/0) isn't settled, and came out 2.18 eV above the valence-band top and 0.04 eV below the conduction-band bottom. It takes more than one electron at once, but there the charge +1 lies 0.00 eV higher by a hydrogen-like estimate, so near that a negative U isn't shown. No negative state was found to be stable in the gap.", "Counting from the valence-band top, the study from r²SCAN's energies, in the same gap, has (+2/+1) shallow, about 0.038 eV from the conduction-band bottom by a hydrogen-like model; (+1/0) shallow, under 0.01 eV from the conduction-band bottom by a hydrogen-like model.", "At a charge of +2, its nearest Ti (at first 1.90 Å away) moves about 0.35 Å outwards, and its 2 nearest Pb (at first 2.27 Å away) move about 0.35 Å outwards. At a charge of 0, its nearest Ti (at first 1.90 Å away) moves about 0.35 Å outwards, and its 2 nearest Pb (at first 2.27 Å away) move about 0.25 Å outwards.", "In HSE06 some of the charge is in a band at a charge of +1, so that state is left out.", "At a charge of 0 a carrier has a wide orbital, which in so small a cell gains up to 0.15 eV too much by exchange with itself, so it may be bound that much less.", "No run was made at a negative charge, since the search stops where PBEsol shows no level of the defect's own for more electrons, so such a state isn't ruled out."]}, "run_times": {"this_property": ["Our DFT code, r²SCAN single point (9 atoms, 100 k-points): 9 s on 4 vCPUs (Intel Xeon Platinum 8488C).", "Our DFT code, HSE06 single point with band energies (9 atoms, 144 k-points, bands at 1 k-point): 53 s on 16 vCPUs (AMD EPYC).", "Our DFT code, r²SCAN single point with band energies (9 atoms, 225 k-points, bands at 4 k-points): 12 s on 4 vCPUs (AMD EPYC).", "Our DFT code, r²SCAN DFPT Γ-point phonons, permittivity and Born charges with their ground state (9 atoms, 144 k-points, further k-points of its own for the field's response): 31 s on 16 vCPUs (AMD EPYC).", "pydefect, finite-size charge corrections, 8 runs: 2 to 3 s each on 4 vCPUs, summing to 20 s.", "Its runs, timed or not, include those on the perfect crystal, and the semilocal search for the defect's structures."]}}